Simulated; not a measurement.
{"formula": "AcNpTiO6", "space_group": "P312", "property": "Mössbauer parameters", "of": {"nucleus": "237Np"}, "method": {"name": "r²SCAN", "program": "dft", "known_error": "In our tests its isomer shifts missed 6 measured ones by 6 mm/s on average, of a range of 92."}, "notes": ["The parameters are for atoms at rest. They are calculated with harder PAW data than usual. Velocities are for the γ ray of 59.54 keV. They are calculated without the U, on the structure and in the magnetic order that r²SCAN+U gave. The coupling is eQVzz, for the ground level's tabulated quadrupole moment Q of +3886 mb (Stone, IAEA, INDC(NDS)-0833, 2021).", "The isomer shift is against NpAl₂, from the density at the nucleus by a straight line that is fitted to the measured shifts of 6 sites. So few sites, of which only one is in a metal, make the known error itself unsure. The one of Np(VI) was missed by 16 mm/s when it was left out of the fit. We haven't compared this nucleus's calculated couplings with measured ones.", "Spin–orbit coupling is left out, which can move the gradients at and beside Np. In our tests it moved some heavy elements' by next to nothing, and Bi's in Bi₂Se₃ by over half.", "The gradients are those of the magnetic state, whose order, uneven filling of the orbitals or slight distortion can give a site a gradient or an asymmetry that the structure's symmetry forbids.", "The remaining notes are on the crystal's structure and ground state.", "The ground state's moments on neptunium are the spins alone, without the orbital moments that spin–orbit coupling brings. The real moments on neptunium, and their order, may be quite different, or they may vanish.", "With spin–orbit coupling a gap in r²SCAN+U is usually too narrow, so it needn't be nearer the real one than the gap without.", "r²SCAN+U can choose the wrong magnetic order, or give one to a crystal that really has none."], "caution": "The crystal's structure or ground state is in some doubt; see the notes after the results.", "structure": {"cell": {"a": 5.484, "c": 5.277}, "sites": [["Ac", "1a", 0, 0, 0], ["Np", "1d", "1/3", "2/3", 0.5], ["Ti", "1f", "2/3", "1/3", 0.5], ["O", "6l", 0.3823, 0.0207, 0.2904]], "relaxed_in": "r²SCAN+U (U = 1 eV on Np and 1.4 eV on Ti)", "starting_structure": "a calculated one from the Alexandria database"}, "values": {"sites": {"Np": {"isomer_shift_mm_per_s": -38, "quadrupole_coupling_mm_per_s": null}}}, "ground_state": {"method": "r²SCAN+U", "program": "dft", "energy_above_hull_meV_per_atom": 69, "magnetic_order": "ferromagnetic", "kind_of_order_is_decided_in_this_method": false}, "notes_on_the_results": {"notes": ["At Np the calculation gives a quadrupole coupling eQVzz of +100.13 mm/s, from Vzz = +51.2 along c and η = 0, with Vzz in 10²¹ V/m².", "No quadrupole coupling is given as a value, since the f shell may be partly filled, and this calculation can't be relied on for which of its orbitals are filled.", "No hyperfine field is given, since at Np it usually comes mostly from the 5f electrons' orbital moment, which needs spin–orbit coupling.", "The remaining notes are on the crystal's structure and ground state.", "The magnetic order is undecided, since the lowest states are too close to rank with confidence.", "The gap depends on the order: in r²SCAN+U and on the same k-points, another state, with opposed spins and no net moment, has a gap that is 0.10 eV wider.", "The electrons with a U may settle in several states, and this is the lowest that a search found in this cell."]}, "run_times": {"this_property": ["r²SCAN single point, 2 runs (9 atoms, spin-polarised): 40 s (81 k-points) and 86 s (7×7×7 k-mesh) on 4 vCPUs (Intel Xeon).", "r²SCAN single point with electric field gradients (9 atoms, 7×7×7 k-mesh, spin-polarised, 800 eV cutoff): 1.9 min on 4 vCPUs (Intel Xeon).", "Together these used 16 vCPU-minutes."]}}